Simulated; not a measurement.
{"formula": "Ta3AsS3", "space_group": "P6_3/m", "property": "relaxed structure and formation energy", "method": {"name": "r²SCAN", "program": "dft", "known_error": "On compounds other than oxides and halides in our tests, it missed measured formation enthalpies by 0.06 eV per atom and volumes by 1.6% on average. Its competing phases and elements may have used any of our builds. Put on one zero, their energies agreed within 0.13 meV per atom in nine of ten, but about one magnetic run in fifty ended in another state."}, "notes": ["The values with spin–orbit coupling rest on a further run, with no atom moved. All the others leave it out.", "The hull is built from a list of measured and predicted phases of these elements, in the same method. Most of those were relaxed by a learned potential and then loosely by DFT, which in a few left the potential's cell as it was.", "In our tests the cohesive energies of 22 transition metals missed by 0.4 eV per atom on average, and a compound carries its elements' errors in proportion.", "The states at the Fermi level are averaged over about 0.1 eV.", "Our list of phases has no other structure of this formula, so none was compared."], "values": {"formation_energy_eV_per_atom": -0.992, "energy_above_hull_meV_per_atom": 58, "cohesive_energy_eV_per_atom": 6.08, "band_gap_eV": 0.0, "states_at_fermi_level_per_eV_per_atom": 0.37, "unenhanced_sommerfeld_coefficient_mJ_per_K2_per_mol_of_atoms": 0.86, "density_g_per_cm3": 8.5, "volume_Å3_per_atom": 19.93, "magnetic_order": "none", "formation_energy_with_spin_orbit_eV_per_atom": -0.988, "band_gap_with_spin_orbit_eV": 0.0, "states_at_fermi_level_with_spin_orbit_per_eV_per_atom": 0.38, "dimensions_of_bonding": 3, "is_polar": false, "nearest_neighbours_Å": {"Ta–S": 2.47, "Ta–As": 2.63}, "neighbours": {"Ta": "4 S (2 at 2.47, 1 at 2.49 and 1 at 2.63 Å), 2 As at 2.63 Å and 2 Ta at 2.92 Å [TaS₄As₂ octahedron, angles 80 to 108°]", "As": "6 Ta at 2.63 Å", "S": "4 Ta (2 at 2.47, 1 at 2.49 and 1 at 2.63 Å)"}, "lowest_mixture_of_other_formulas": [{"formula": "Ta5S8", "space_group": "P6_3/mmc", "share_of_atoms": 0.696, "formation_energy_eV_per_atom": -1.24, "structure_is_by_analogy": true}, {"formula": "Ta5As4", "space_group": "I4/m", "share_of_atoms": 0.161, "formation_energy_eV_per_atom": -0.597, "structure_is_from": "the Materials Project"}, {"formula": "TaAs", "space_group": "I4_1md", "share_of_atoms": 0.143, "formation_energy_eV_per_atom": -0.636, "structure_is_from": "the Materials Project"}], "energy_above_that_mixture_meV_per_atom": 58}, "structure": {"cell": {"a": 9.602, "c": 3.494}, "sites": [["Ta", "6h", 0.4837, 0.1128, 0.25], ["As", "2c", "1/3", "2/3", 0.25], ["S", "6h", 0.3463, 0.2903, 0.25]], "relaxed_in": "r²SCAN", "before_relaxation": {"source": "a guess, made by putting other elements into a structure that a learned potential had relaxed, and scaling its cell", "space_group": "P6_3/m", "cell": {"a": 9.767, "c": 3.347}, "sites": [["Ta", "6h", 0.5023, 0.1228, 0.25], ["As", "2c", "1/3", "2/3", 0.25], ["S", "6h", 0.328, 0.2748, 0.25]]}}, "notes_on_the_results": {"notes": ["DFT reaches this structure both by itself and after a learned potential has taken the relaxation's first steps. No distortion of lower symmetry was looked for, except any that an order of spins or orbitals brings, so the crystal may be unstable against one.", "Through its 2 As and 4 S, Ta shares faces with 2 Ta, edges with 4 Ta, and corners with 8 Ta (Ta–S/As–Ta 127 to 136°).", "The formation energy is relative to bcc Ta, black As (not its usual form) and orthorhombic S₈.", "No lower state came from starting with parallel spins."]}, "run_times": {"relaxation_and_ground_state": ["The learned potential PET-MAD, first guess at the structure, which DFT may not use (14 atoms): 15 s on 4 vCPUs (AMD EPYC).", "r²SCAN single point, 5 runs (14 atoms): from 6 s (160 k-points, light settings) to 16 s (160 k-points, spin-polarised, light settings) on 4 vCPUs (AMD EPYC), summing to 55 s.", "r²SCAN single point (14 atoms, 378 k-points): 8 s on 16 vCPUs (AMD EPYC).", "r²SCAN relaxation, 2 runs (14 atoms): 11 s (176 k-points, 6 steps) and 16 s (378 k-points, 4 steps) on 16 vCPUs (AMD EPYC).", "r²SCAN relaxation (14 atoms, 72 k-points, 6 steps): 11 s on 4 vCPUs (AMD EPYC).", "r²SCAN single point with band energies (14 atoms, 176 k-points, bands at 122 k-points): 15 s on 16 vCPUs (AMD EPYC).", "r²SCAN single point with density of states (14 atoms, 81 k-points, 648-point k-mesh for the density of states): 11 s on 16 vCPUs (AMD EPYC).", "r²SCAN+SOC single point with density of states (14 atoms, 81 k-points, 648-point k-mesh for the density of states): 28 s on 16 vCPUs (AMD EPYC).", "Together these used 29 vCPU-minutes."]}}